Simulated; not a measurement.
{"formula": "Zn2NiWO6", "space_group": "P2_1/c", "property": "Bader charges", "method": {"name": "r²SCAN+U (U = 2.4 eV on Ni and 3 eV on W), with Bader's analysis of the density", "program": "our DFT code", "known_error": "In our tests on over 100 crystals, our DFT code's and VASP's mean charges of an element differed by 0.01 e in the median, and by about 0.3 e at most, in perchlorates, where our DFT code's match a calculation with all the electrons."}, "notes": ["A Bader charge is not an oxidation state: in a salt it's usually smaller, and in an alloy it also counts how the atoms share the space.", "Our own script averages the atoms' charges, and gives any maximum of the density on a bond between two like atoms of a non-metal or metalloid to those atoms.", "The values leave out spin–orbit coupling.", "The remaining notes are on the crystal's structure and ground state.", "In our tests on oxides of divalent Mn or Ni, the gap in r²SCAN with a U was mostly too narrow, by up to 1.8 eV.", "r²SCAN+U can choose the wrong magnetic order, or give one to a crystal that really has none."], "values": {"mean_charges_e": {"Zn": 1.39, "Ni": 1.38, "W": 3.2, "O": -1.23}, "mean_basin_volumes_Å3": {"Zn": 9.1, "Ni": 8.8, "W": 8.4, "O": 11.2}}, "structure": {"cell": {"a": 5.164, "b": 5.19, "c": 9.149, "beta": 123.45}, "sites": [["Zn", "4e", 0.2331, 0.0324, 0.7426], ["Ni", "2a", 0, 0, 0], ["W", "2d", 0.5, 0, 0.5], ["O", "4e", 0.1456, 0.0846, 0.2624], ["O", "4e", 0.236, 0.6687, 0.0545], ["O", "4e", 0.4218, 0.1869, 0.0777]], "relaxed_in": "r²SCAN+U (U = 2.4 eV on Ni and 3 eV on W)", "starting_structure": "a calculated one from the Materials Project"}, "ground_state": {"method": "r²SCAN+U", "program": "our DFT code", "energy_above_hull_meV_per_atom": 87, "magnetic_order": "antiferromagnetic"}, "run_times": {"this_property": ["Our DFT code, r²SCAN+U single point with Bader charges (40 atoms, 96 k-points, spin-polarised): 74 s on 16 vCPUs (AMD EPYC)."]}}